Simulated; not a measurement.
{"formula": "HfCo4Ga", "space_group": "F-43m", "property": "plasma frequency and Fermi velocity", "method": {"name": "r²SCAN", "program": "The DFT code and BoltzTraP2 26.3.1", "known_error": "In our tests on 28 metals, its plasma frequencies missed the measured ones by 13% in the median and were mostly too high, most of all in the magnets Fe and FeSn, at 1.7 and 2.6 times the measured."}, "notes": ["BoltzTraP2 interpolated the bands from 220 irreducible k-points. The sums over the Fermi surface are at 300 K, without spin–orbit coupling. The plasma frequency is Drude's, unscreened. All electrons are taken to have one mean free path λ, which isn't calculated. Correlations that make electrons heavier are left out.", "These are the figures of the magnetic order that is given, and can change much with that order.", "The remaining notes are on the crystal's structure and ground state.", "r²SCAN puts the magnetic metals Cr, Fe and Co too low in energy beside many of their compounds, so one that has been made can seem unstable, most of all where that element is among its competing phases.", "r²SCAN can give a metal moments that are too large, or that the real one lacks, and can choose the wrong order."], "structure": {"cell": {"a": 6.773}, "sites": [["Hf", "4a", 0, 0, 0], ["Co", "16e", 0.6254, 0.6254, 0.6254], ["Ga", "4c", 0.25, 0.25, 0.25]], "relaxed_in": "r²SCAN", "starting_structure": "a calculated one from the Alexandria database"}, "values": {"plasma_frequency_eV": 3.47, "rms_fermi_velocity_1e5_m_per_s": 1.97, "resistivity_times_mean_free_path_1e-16_ohm_m2": 8.62, "spin_polarisation_of_current_percent": -5}, "ground_state": {"method": "r²SCAN", "program": "dft", "energy_above_hull_meV_per_atom": 102, "magnetic_order": "ferromagnetic"}, "notes_on_the_results": {"notes": ["The mean plasma frequency is 2.38 eV for the majority spin and 2.52 eV for the minority spin, which add in squares. In these sums the two spins have 0.58 and 0.95 states per eV and atom, with root-mean-square velocities of 2.20 and 1.82 × 10⁵ m/s. With one relaxation time, the current's spin polarisation is 5%, in favour of the minority spin."]}, "run_times": {"this_property": ["r²SCAN single point with band energies, 2 runs (6 atoms, 12×12×12 k-mesh, spin-polarised): 29 s (bands at 45 k-points) and 37 s (bands at 104 k-points) on 4 vCPUs (AMD EPYC).", "r²SCAN single point with band energies, 3 runs (6 atoms, 12×12×12 k-mesh, spin-polarised): from 20 s (bands at 220 k-points) to 28 s (bands at 320 k-points) on 16 vCPUs (AMD EPYC), summing to 75 s.", "BoltzTraP2, band interpolation and Boltzmann transport, 3 runs (6 atoms, 12 bands): from 8 s (45 irreducible k-points) to 10 s (220 irreducible k-points) on 4 vCPUs (AMD EPYC), summing to 27 s.", "Together these used 26 vCPU-minutes."]}}